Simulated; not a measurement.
{"formula": "Li5SbS4Cl2", "space_group": "Amm2", "property": "Bader charges", "method": {"name": "r²SCAN, with Bader's analysis of the density", "program": "our DFT code", "known_error": "In our tests on over 100 crystals, our DFT code's and VASP's mean charges of an element differed by 0.01 e in the median, and by about 0.3 e at most, in perchlorates, where our DFT code's match a calculation with all the electrons."}, "notes": ["A Bader charge is not an oxidation state: in a salt it's usually smaller, and in an alloy it also counts how the atoms share the space.", "Our own script averages the atoms' charges, and gives any maximum of the density on a bond between two like atoms of a non-metal or metalloid to those atoms.", "The values leave out spin–orbit coupling.", "The remaining notes are on the crystal's structure and ground state.", "The gap in r²SCAN is typically 20 to 30% too narrow, by our tests."], "values": {"mean_charges_e": {"Li": 0.9, "Sb": 1.67, "S": -1.09, "Cl": -0.92}, "mean_basin_volumes_Å3": {"Li": 3.8, "Sb": 18.4, "S": 33.9, "Cl": 33.5}}, "structure": {"cell": {"a": 7.339, "b": 10.813, "c": 6.045}, "sites": [["Li", "2a", 0, 0, 0], ["Li", "8f", 0.2457, 0.1926, 0.4925], ["Sb", "2b", 0.5, 0, 0.9486], ["S", "4c", 0.2403, 0, 0.7231], ["S", "4e", 0.5, 0.1759, 0.177], ["Cl", "4d", 0, 0.1754, 0.2254]], "relaxed_in": "r²SCAN", "starting_structure": "a calculated one, made by putting other elements into a structure from the Materials Project or the Crystallography Open Database and relaxing it with the learned potential PET-OMat"}, "ground_state": {"method": "r²SCAN", "program": "our DFT code", "energy_above_hull_meV_per_atom": 21, "magnetic_order": "none"}, "run_times": {"this_property": ["Our DFT code, r²SCAN single point with Bader charges (12 atoms, 160 k-points): 21 s on 4 vCPUs (Intel Xeon)."]}}